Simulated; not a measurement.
{"formula": "K(H2S)(SH)", "space_group": "Cmc2_1", "property": "orbital make-up of the electronic states", "method": {"name": "r²SCAN+rVV10, with Löwdin's projections of the states", "program": "our DFT code", "known_error": "In our tests on 61 crystals, our DFT code and VASP agreed within 0.05 eV on a centre and 1 point on a share nine times in ten, but another choice of orbitals often changes a share by 10 to 60% of itself, and typically moves a centre by 0.1 eV, or by 0.3 for an early metal's d and 0.7 for a metal's p."}, "notes": ["Our DFT code projects the states on free atoms' orbitals, made orthogonal by Löwdin's method, and our own script averages over energy, so counts and shares are approximate.", "A shell's centre is the mean energy of the middle 80% of its filled states, over all its element's atoms, and its marks are the means around their 10% and 90% points. Its count includes its share of the bonds, so a formally empty shell has one too.", "Energies are from the valence-band top, and states are counted down to −12 eV, or −17 for K 3p and S 3p. A shell may have gaps between its marks, so its centre is a mean and needn't be a level. Weight in a distant band can pull a mark far out, and the centre too.", "The shares of the highest filled and the lowest empty state are means over any states that are degenerate with them. Those within 0.3 eV can differ, since a flatter band nearby can outweigh that state.", "The remaining notes are on the crystal's structure and ground state.", "The gap in r²SCAN+rVV10 is typically 20 to 30% too narrow, by our tests."], "caution": "Some of these results are doubtful; see the notes after them.", "values": {"filled_shells": {"K 3p": {"electrons_per_atom": 6.0, "centre_eV": -12.86, "lower_mark_eV": -13.0, "upper_mark_eV": -12.7}, "H 1s": {"electrons_per_atom": 0.7, "centre_eV": -5.87, "lower_mark_eV": -11.7, "upper_mark_eV": -3.6}, "S 3p": {"electrons_per_atom": 4.8, "centre_eV": -2.06, "lower_mark_eV": -5.5, "upper_mark_eV": -0.2}}, "shares_within_0.3_eV_of_the_valence_band_top_percent": {"S 3p": 97, "the rest": 3}, "shares_within_0.3_eV_of_the_conduction_band_bottom_percent": {"H 1s": 33, "S 3p": 27, "the rest": 40}, "shares_of_the_highest_filled_state_percent": {"S 3p": 98, "the rest": 1}, "shares_of_the_lowest_empty_state_percent": {"H 1s": 13, "S 3p": 4, "the rest": 83}}, "structure": {"cell": {"a": 5.821, "b": 12.143, "c": 5.707}, "sites": [["K", "4a", 0, 0.2361, 0], ["H", "4a", 0, 0.4681, 0.3401], ["H", "8b", 0.1699, 0.0143, 0.5262], ["S", "4a", 0, 0.0911, 0.5086], ["S", "4a", 0, 0.3808, 0.4875]], "relaxed_in": "r²SCAN+rVV10", "starting_structure": "a calculated one, made by putting other elements into a structure from the Materials Project or the Crystallography Open Database and relaxing it with the learned potential PET-OMat"}, "ground_state": {"method": "r²SCAN+rVV10", "program": "our DFT code", "energy_above_hull_meV_per_atom": 28, "magnetic_order": "none"}, "notes_on_the_results": {"notes": ["The highest energy at which K 3p holds most of the states is −12.75 eV, and the next band begins 0.85 eV above that.", "The rest of the states lies in shells that aren't named, such as most elements' outer s, or in no orbital, as between the atoms. At the conduction-band bottom it is so large that the named shells are a poor description. Most metals' empty p shells aren't projected on, so their neighbours' counts and shares take in part of that weight.", "The remaining notes are on the crystal's structure and ground state.", "The crystal's relaxation moved far from the starting structure."]}, "run_times": {"this_property": ["Our DFT code, r²SCAN+rVV10 single point with density of states (12 atoms, 5×5×5 k-mesh, 1,210-point k-mesh for the density of states): 30 s on 16 vCPUs (Intel Xeon)."]}}